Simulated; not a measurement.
{"formula": "Ti6IrBi2", "space_group": "P-62m", "property": "magnetic ground state among collinear orders", "method": {"name": "r²SCAN", "program": "dft", "known_error": "On metals with no moment on V to Ni or in an f shell in our tests, it told rightly whether a magnet has a net moment or is an antiferromagnet in 4 of 7, gave moments to 7 of 18 that have no magnetic order, and made weak magnets' moments several times too large. Its competing phases and elements may have used any of our builds. Put on one zero, their energies agreed within 0.13 meV per atom in nine of ten, but about one magnetic run in fifty ended in another state."}, "notes": ["The moments are spins alone, and a site's is that within a sphere whose radius is about 0.4 of its atom's shortest bond.", "A label such as Ti1 counts that element's sites, in the structure's order.", "The values with spin–orbit coupling rest on a further run, with no atom moved and the spins started along c. All the others leave it out."], "caution": "Some of these results are doubtful; see the notes after them.", "values": {"magnetic_order": "antiferromagnetic", "kind_of_order_is_decided_in_this_method": true, "net_moment_μB_per_formula_unit": 0.0, "site_moments_μB": {"Ti1": [0.74, -0.74, 0.72, -0.72]}, "with_spin_orbit": {"sizes_of_spin_moments_μB": {"Ti": {"from": 0.0, "to": 0.75}}}, "without_it_on_the_same_k_points": {"sizes_of_spin_moments_μB": {"Ti": {"from": 0.0, "to": 0.74}}}, "list_of_orders": [{"order": "the ground state's order (spins opposed in all of the Ti1–Ti1 pairs at 3.49 Å and 2/3 at 4.02 Å)", "energy_meV_per_magnetic_atom": -22}, {"order": "spins opposed in all of the Ti1–Ti1 pairs at 3.49 Å and none at 4.02 Å (0.3 μB on Ti)", "energy_meV_per_magnetic_atom": -3.4}, {"order": "no moments", "energy_meV_per_magnetic_atom": 0}]}, "structure": {"cell": {"a": 7.479, "c": 3.53}, "sites": [["Ti", "3f", 0.3856, 0, 0], ["Ti", "3g", 0.7569, 0, 0.5], ["Ir", "1a", 0, 0, 0], ["Bi", "2d", "1/3", "2/3", 0.5]], "relaxed_in": "r²SCAN", "starting_structure": "a calculated one from the Open Quantum Materials Database"}, "ground_state": {"method": "r²SCAN", "program": "dft", "energy_above_hull_meV_per_atom": 63}, "notes_on_the_results": {"notes": ["By their coarse meshes of k-points, the list's energies can be several meV off.", "Spins are opposed in all of the Ti1–Ti1 pairs at 3.53 Å and in 2/3 at 4.02 Å. Only some starts reach its moments, and DFT often gives such a metal moments that the real one lacks, so this one's may not be real.", "This is the lowest state found from ten collinear starts. The list's distances and energies, per magnetic atom, are from rougher runs with fewer k-points, on the structure relaxed from parallel spins. With the two compared states relaxed and with the full k-points, this state lies 23 meV per magnetic atom below the state without moments. The atoms that count as magnetic here are half of the Ti.", "In its magnetic order, a distortion shifts atoms by up to 0.02 Å, which is averaged out in the structure that is given."]}}